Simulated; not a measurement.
{"formula": "ZnS", "space_group": "F-43m", "property": "relaxed structure and ground state", "method": {"name": "OFR2", "program": "VASP 6.6.1", "in_general": "The crystal is relaxed with density functional theory in VASP, a plane-wave PAW code, using OFR2, a meta-GGA functional that takes the density's Laplacian in place of the orbitals' kinetic energy, with spin. DFT starts from a learned potential's guess (PET-MAD or PET-OMat) where that lies near the starting structure, and from the starting structure too where the guess goes far. A few collinear magnetic orders are tried wherever a moment survives, and the relaxation keeps the starting symmetry unless such an order lowers it. All this is at 0 K, for perfectly ordered crystals, without zero-point energy, spin–orbit coupling, a Hubbard U or long-range dispersion forces. VASP gives the energies, forces and stresses, and our own optimiser moves the atoms and the cell, with the stress corrected for the finite cutoff. In our tests 14 of 17 magnets with up to four atoms gave a result, for 4 to 38 core-hours each, and most larger ones hadn't after three hours on 16 CPUs. Its stress missed its energy's slope by enough to move the volumes of elemental H, Mn and Fe by 4 to 5%, and its forces on Zr were noisy by up to 0.08 eV/Å. Two elements that it doesn't take here converged in it to energies that seem too low by over 0.1 eV per atom, and a compound could do the same.", "caveats": ["In our tests this functional took one or more elements, which it isn't run on, to energies that seem too low by over 0.1 eV per atom. A compound could do the same."]}, "values": {"volume_Å3_per_atom": 19.22, "density_g_per_cm3": 4.21, "formation_energy_eV_per_atom": -0.877, "band_gap_eV": 2.28, "least_direct_gap_eV": 2.28, "magnetic_order": "none"}, "structure": {"cell": {"a": 5.357}, "sites": [["Zn", "4a", 0, 0, 0], ["S", "4c", 0.25, 0.25, 0.25]], "relaxed_in": "OFR2", "starting_structure": "a measured one from the Crystallography Open Database", "before_relaxation": {"space_group": "F-43m", "cell": {"a": 5.409}, "sites": [["Zn", "4a", 0, 0, 0], ["S", "4c", 0.25, 0.25, 0.25]]}}, "measured": ["Measured at an unlisted temperature: a = 5.409 Å (Skinner, American Mineralogist 46, 1399, 1961; COD 9000107). The relaxed volume is 2.9% smaller."], "notes_on_the_results": {"notes": ["Relaxed ZnS: space group F-43m, 2 atoms in the primitive cell, 19.22 Å³ per atom, 4.21 g/cm³", "Neighbours: Zn has 4 S at 2.32 Å [ZnS₄ tetrahedron]. S has 4 Zn at 2.32 Å. The shortest Zn–Zn distance is 3.79 Å.", "Formation energy: −0.877 eV per atom, from hcp Zn (space group P6_3/mmc) and orthorhombic S₈ (space group Fddd).", "Magnetism: no moments survive from a start with parallel spins.", "Band gap (OFR2): 2.28 eV, direct, at Γ."]}, "run_times": {"this_calculation": ["VASP, OFR2 single point, 2 runs (2 atoms): 13 s (5×5×5 k-mesh, spin-polarised, light settings) and 18 s (8×8×8 k-mesh) on 4 vCPUs (Intel Xeon).", "The learned potential PET-OMat, finite-difference Hessian to precondition DFT's relaxation (2 atoms): 7 s on 4 vCPUs (Intel Xeon).", "VASP, OFR2 relaxation (2 atoms, 5×5×5 k-mesh, 2 steps): 23 s on 4 vCPUs (Intel Xeon).", "VASP, OFR2 single point with band energies (2 atoms, 6×6×6 k-mesh, bands at 70 k-points): 39 s on 4 vCPUs (Intel Xeon).", "Together these used 6.7 vCPU-minutes."]}}